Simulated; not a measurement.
{"material": "monolayer GaS on Re(0001)", "family": "contacts to monolayer semiconductors", "design": {"channel": "GaS", "contact": "Re", "face": null}, "system": "monolayer GaS on Re(0001)", "channel": "GaS", "contact": "Re", "contact_structure": "hcp", "contact_face": "(0001)", "method": "One unstrained sheet on a slab of the contact, relaxed in r²SCAN+rVV10 by our DFT code, with 0.1 eV of Gaussian smearing, from a structure that the learned potential PET-MAD had chosen and relaxed. The free sheet's HSE06 band edges, with spin–orbit shifts from r²SCAN in VASP, are placed by the electrostatic potential at the sheet's innermost atoms. The values are the cells' weighted mean.", "check_against_measurements": {"summary": "Against published spectra of 18 monolayers on clean conductors (such as those of Bruix et al.), hole barriers were 0.20 eV off (root mean square, and 0.64 at worst), and the change from one channel to another 0.13 eV off, while three monolayer transistors' electron barriers (Xing et al. and Liu et al.) were 0.16 to 0.63 eV under the calculated ones. The change from one contact to another is much less sure: in those spectra it was 0.23 eV off, no better than predicting no change (0.20), and in devices, mostly of thicker flakes that were calculated as one sheet, it was 0.34 eV off against 0.42, a gain that rests on one laboratory's series, with only 5 of 14 large calculated changes measured at half their size or more. One more measured contact gave no result, as its relaxation didn't settle. A later comparison, with one spectrum each of MoSSe, WSSe, PtTe₂, phosphorene, arsenene and PbI₂ (such as that of Sakano et al.), was worse: their hole barriers were 0.38 eV off (0.73 for phosphorene), and a change of channel 0.41 eV, against 0.73 for predicting none. Beyond those, only the dichalcogenides of Mo and W, PtSe₂, InSe and GaSe were compared. The other properties, the metallic compounds and most of the other contacts weren't.", "properties": {"electron barrier": {"bar": "missed, with an error of 0.23 eV in a change of contact in spectra, against 0.20 for predicting no change, though it met the bar in devices and, over all the spectra, for a change of channel", "least_change_taken_as_resolved": "0.45 eV"}, "hole barrier": {"bar": "missed, with an error of 0.23 eV in a change of contact in spectra, against 0.20 for predicting no change, though it met the bar in devices and, over all the spectra, for a change of channel", "least_change_taken_as_resolved": "0.45 eV"}}, "failed": {"a barrier's change between two contacts, against spectra": "an error in a change of 0.23 eV, against a bar of 0.40 and 0.20 for predicting no change, though it beat that against devices"}}, "limits": "This is an ideal, clean and static contact to an undoped sheet, unlike a metal that is evaporated straight onto one. The free sheet's edges are moved rigidly, which leaves out the contact's screening of the gap and the mixing of their states. Barriers read from transistors can be far lower. Only pure Fe, Co and Ni have spin, and no charge density wave is looked for, though a contact's free top layer can relax into one. The sheet can shift one thin slab's work function by up to about 0.3 eV.", "caution": "Some of these results are doubtful; see the notes after them.", "definitions": "The electron barrier is the sheet's conduction edge less the Fermi level, and the hole barrier the Fermi level less its valence edge. The spacing is between the two facing planes of atoms. The work of separation parts the two without letting either relax.", "free_sheet": {"structure": "GaSe type", "lattice_A": [3.576, 3.576], "ionisation_energy_eV": 6.808, "electron_affinity_eV": 3.534}, "values": {"electron_barrier_eV": 0.755, "hole_barrier_eV": 2.52, "work_function_of_slab_underside_eV": 5.089, "vacuum_level_change_on_adding_sheet_eV": -0.797, "rigid_work_of_separation_J_per_m2": 1.097, "spacing_between_outer_planes_A": 2.356}, "cells": [{"contact_thickness": "4 planes", "contact_strains": [-0.0074, -0.0074], "area_A2": 77.52, "weight": 0.5, "values": {"electron_barrier_eV": 0.725, "hole_barrier_eV": 2.55, "work_function_of_slab_underside_eV": 5.1, "vacuum_level_change_on_adding_sheet_eV": -0.838, "rigid_work_of_separation_J_per_m2": 1.12, "spacing_between_outer_planes_A": 2.357}, "largest_force_eV_per_A": 0.028, "structure_from_learned_potential": {"cell_A": [[-1.788, 9.291, 0.0], [-7.152, -6.194, 0.0], [0.0, 0.0, 27.718]], "symbols": ["Ga", "Ga", "S", "S", "Ga", "Ga", "S", "S", "Ga", "Ga", "S", "S", "Ga", "Ga", "S", "S", "Ga", "Ga", "S", "S", "Ga", "Ga", "S", "S", "Ga", "Ga", "S", "S", "Re", "Re", "Re", "Re", "Re", "Re", "Re", "Re", "Re", "Re", "Re", "Re", "Re", "Re", "Re", "Re", "Re", "Re", "Re", "Re", "Re", "Re", "Re", "Re", "Re", "Re", "Re", "Re", "Re", "Re", "Re", "Re", "Re", "Re", "Re", "Re", "Re", "Re", "Re", "Re", "Re", "Re", "Re", "Re", "Re", "Re", "Re", "Re"], "positions_A": [[-9.223, -2.565, 19.482], [-9.22, -2.58, 16.95], [-9.194, -0.523, 20.632], [-9.215, -0.421, 15.909], [-11.01, 0.538, 19.653], [-10.982, 0.554, 17.212], [-10.998, 2.612, 20.71], [-11.11, 2.606, 16.081], [-7.421, 0.552, 19.56], [-7.42, 0.568, 17.061], [-7.436, 2.6, 20.671], [-7.438, 2.585, 15.679], [-9.217, 3.607, 19.559], [-9.194, 3.573, 17.062], [-9.261, 5.681, 20.631], [-9.14, 5.626, 15.915], [-3.868, 0.534, 19.65], [-3.912, 0.536, 17.207], [-3.853, 2.637, 20.633], [-3.945, 2.554, 15.899], [-5.668, 3.636, 19.562], [-5.697, 3.612, 17.063], [-5.644, 5.675, 20.718], [-5.587, 5.754, 16.082], [-7.429, 6.721, 19.656], [-7.421, 6.668, 17.217], [-7.455, 8.802, 20.712], [-7.412, 8.688, 16.081], [0.001, -0.035, 13.543], [-0.906, 4.665, 13.539], [-1.766, 2.058, 13.532], [-2.65, -0.534, 13.643], [-3.606, -3.118, 13.643], [-2.673, 6.664, 13.597], [-3.592, 4.105, 13.538], [-4.437, 1.574, 13.596], [-5.366, -0.999, 13.644], [-6.301, -3.602, 13.599], [-6.287, 3.624, 13.545], [-7.126, 1.047, 13.542], [-1.192, -1.032, 11.441], [-2.086, 3.613, 11.441], [-2.98, 1.032, 11.441], [-3.874, -1.548, 11.441], [-4.768, -4.129, 11.441], [-3.874, 5.678, 11.441], [-4.768, 3.097, 11.441], [-5.662, 0.516, 11.441], [-6.556, -2.065, 11.441], [-0.298, 1.548, 11.441], [-7.45, 2.581, 11.441], [-1.192, 6.194, 11.441], [0.0, 0.0, 9.139], [-0.894, 4.645, 9.139], [-1.788, 2.065, 9.139], [-2.682, -0.516, 9.139], [-3.576, -3.097, 9.139], [-2.682, 6.71, 9.139], [-3.576, 4.129, 9.139], [-4.47, 1.548, 9.139], [-5.364, -1.032, 9.139], [-6.258, -3.613, 9.139], [-6.258, 3.613, 9.139], [-7.152, 1.032, 9.139], [-1.192, -1.032, 7.0], [-2.086, 3.613, 7.0], [-2.98, 1.032, 7.0], [-3.874, -1.548, 7.0], [-4.768, -4.129, 7.0], [-3.874, 5.678, 7.0], [-4.768, 3.097, 7.0], [-5.662, 0.516, 7.0], [-6.556, -2.065, 7.0], [-0.298, 1.548, 7.0], [-7.45, 2.581, 7.0], [-1.192, 6.194, 7.0]]}, "structure_after_dft": {"cell_A": [[-1.788, 9.291, 0.0], [-7.152, -6.194, 0.0], [0.0, 0.0, 27.718]], "symbols": ["Ga", "Ga", "S", "S", "Ga", "Ga", "S", "S", "Ga", "Ga", "S", "S", "Ga", "Ga", "S", "S", "Ga", "Ga", "S", "S", "Ga", "Ga", "S", "S", "Ga", "Ga", "S", "S", "Re", "Re", "Re", "Re", "Re", "Re", "Re", "Re", "Re", "Re", "Re", "Re", "Re", "Re", "Re", "Re", "Re", "Re", "Re", "Re", "Re", "Re", "Re", "Re", "Re", "Re", "Re", "Re", "Re", "Re", "Re", "Re", "Re", "Re", "Re", "Re", "Re", "Re", "Re", "Re", "Re", "Re", "Re", "Re", "Re", "Re", "Re", "Re"], "positions_A": [[-9.227, -2.58, 19.394], [-9.23, -2.578, 16.887], [-9.192, -0.546, 20.552], [-9.275, -0.4, 15.884], [-11.018, 0.538, 19.626], [-11.035, 0.544, 17.21], [-10.998, 2.605, 20.68], [-11.089, 2.58, 16.033], [-7.41, 0.523, 19.498], [-7.432, 0.563, 17.034], [-7.439, 2.585, 20.576], [-7.443, 2.584, 15.668], [-9.24, 3.59, 19.499], [-9.196, 3.587, 17.034], [-9.272, 5.667, 20.555], [-9.106, 5.666, 15.888], [-3.878, 0.51, 19.626], [-3.878, 0.495, 17.209], [-3.852, 2.632, 20.556], [-3.941, 2.491, 15.88], [-5.668, 3.643, 19.501], [-5.698, 3.6, 17.036], [-5.642, 5.658, 20.683], [-5.622, 5.744, 16.034], [-7.422, 6.708, 19.628], [-7.409, 6.717, 17.212], [-7.465, 8.784, 20.681], [-7.402, 8.72, 16.034], [0.003, -0.029, 13.538], [-0.884, 4.654, 13.526], [-1.786, 2.052, 13.526], [-2.644, -0.536, 13.593], [-3.611, -3.119, 13.593], [-2.648, 6.669, 13.585], [-3.588, 4.134, 13.526], [-4.451, 1.597, 13.585], [-5.364, -0.99, 13.593], [-6.31, -3.621, 13.586], [-6.285, 3.624, 13.538], [-7.129, 1.05, 13.537], [-1.192, -1.032, 11.471], [-2.086, 3.613, 11.471], [-2.98, 1.032, 11.471], [-3.874, -1.548, 11.471], [-4.768, -4.129, 11.471], [-3.874, 5.678, 11.471], [-4.768, 3.097, 11.471], [-5.662, 0.516, 11.471], [-6.556, -2.065, 11.471], [-0.298, 1.548, 11.471], [-7.45, 2.581, 11.471], [-1.192, 6.194, 11.471], [0.0, 0.0, 9.127], [-0.894, 4.645, 9.127], [-1.788, 2.065, 9.127], [-2.682, -0.516, 9.127], [-3.576, -3.097, 9.127], [-2.682, 6.71, 9.127], [-3.576, 4.129, 9.127], [-4.47, 1.548, 9.127], [-5.364, -1.032, 9.127], [-6.258, -3.613, 9.127], [-6.258, 3.613, 9.127], [-7.152, 1.032, 9.127], [-1.192, -1.032, 7.037], [-2.086, 3.613, 7.037], [-2.98, 1.032, 7.037], [-3.874, -1.548, 7.037], [-4.768, -4.129, 7.037], [-3.874, 5.678, 7.037], [-4.768, 3.097, 7.037], [-5.662, 0.516, 7.037], [-6.556, -2.065, 7.037], [-0.298, 1.548, 7.037], [-7.45, 2.581, 7.037], [-1.192, 6.194, 7.037]]}}, {"contact_thickness": "5 planes", "contact_strains": [-0.0074, -0.0074], "area_A2": 77.52, "weight": 0.5, "values": {"electron_barrier_eV": 0.784, "hole_barrier_eV": 2.49, "work_function_of_slab_underside_eV": 5.078, "vacuum_level_change_on_adding_sheet_eV": -0.757, "rigid_work_of_separation_J_per_m2": 1.073, "spacing_between_outer_planes_A": 2.355}, "largest_force_eV_per_A": 0.019, "structure_from_learned_potential": {"cell_A": [[-1.788, 9.291, 0.0], [-7.152, -6.194, 0.0], [0.0, 0.0, 29.984]], "symbols": ["Ga", "Ga", "S", "S", "Ga", "Ga", "S", "S", "Ga", "Ga", "S", "S", "Ga", "Ga", "S", "S", "Ga", "Ga", "S", "S", "Ga", "Ga", "S", "S", "Ga", "Ga", "S", "S", "Re", "Re", "Re", "Re", "Re", "Re", "Re", "Re", "Re", "Re", "Re", "Re", "Re", "Re", "Re", "Re", "Re", "Re", "Re", "Re", "Re", "Re", "Re", "Re", "Re", "Re", "Re", "Re", "Re", "Re", "Re", "Re", "Re", "Re", "Re", "Re", "Re", "Re", "Re", "Re", "Re", "Re", "Re", "Re", "Re", "Re", "Re", "Re", "Re", "Re", "Re", "Re", "Re", "Re", "Re", "Re", "Re", "Re", "Re", "Re"], "positions_A": [[-10.907, 1.577, 21.894], [-10.958, 1.608, 19.442], [-10.879, 3.668, 22.905], [-10.967, 3.625, 18.109], [-12.692, 4.668, 21.828], [-12.724, 4.64, 19.321], [-12.657, 6.711, 22.98], [-12.636, 6.789, 18.333], [-9.1, 4.654, 21.749], [-9.081, 4.629, 19.218], [-9.077, 6.704, 22.881], [-9.088, 6.773, 18.143], [-10.888, 7.766, 21.883], [-10.864, 7.781, 19.431], [-10.876, 9.841, 22.933], [-11.013, 9.848, 18.312], [-5.506, 4.667, 21.936], [-5.479, 4.648, 19.505], [-5.544, 6.75, 22.984], [-5.52, 6.65, 18.334], [-7.299, 7.777, 21.82], [-7.32, 7.791, 19.321], [-7.318, 9.827, 22.923], [-7.34, 9.812, 17.935], [-9.09, 10.828, 21.787], [-9.084, 10.802, 19.295], [-9.131, 12.896, 22.881], [-8.955, 12.879, 18.234], [0.012, -0.012, 15.761], [-0.879, 4.598, 15.834], [-1.801, 2.032, 15.789], [-2.648, -0.5, 15.834], [-3.57, -3.067, 15.894], [-2.642, 6.687, 15.883], [-3.598, 4.102, 15.892], [-4.495, 1.557, 15.799], [-5.336, -1.02, 15.787], [-6.272, -3.597, 15.804], [-6.306, 3.625, 15.86], [-7.151, 1.0, 15.786], [-1.192, -1.032, 13.684], [-2.086, 3.613, 13.684], [-2.98, 1.032, 13.684], [-3.874, -1.548, 13.684], [-4.768, -4.129, 13.684], [-3.874, 5.678, 13.684], [-4.768, 3.097, 13.684], [-5.662, 0.516, 13.684], [-6.556, -2.065, 13.684], [-0.298, 1.548, 13.684], [-7.45, 2.581, 13.684], [-1.192, 6.194, 13.684], [0.0, 0.0, 11.415], [-0.894, 4.645, 11.415], [-1.788, 2.065, 11.415], [-2.682, -0.516, 11.415], [-3.576, -3.097, 11.415], [-2.682, 6.71, 11.415], [-3.576, 4.129, 11.415], [-4.47, 1.548, 11.415], [-5.364, -1.032, 11.415], [-6.258, -3.613, 11.415], [-6.258, 3.613, 11.415], [-7.152, 1.032, 11.415], [-1.192, -1.032, 9.139], [-2.086, 3.613, 9.139], [-2.98, 1.032, 9.139], [-3.874, -1.548, 9.139], [-4.768, -4.129, 9.139], [-3.874, 5.678, 9.139], [-4.768, 3.097, 9.139], [-5.662, 0.516, 9.139], [-6.556, -2.065, 9.139], [-0.298, 1.548, 9.139], [-7.45, 2.581, 9.139], [-1.192, 6.194, 9.139], [0.0, 0.0, 7.0], [-0.894, 4.645, 7.0], [-1.788, 2.065, 7.0], [-2.682, -0.516, 7.0], [-3.576, -3.097, 7.0], [-2.682, 6.71, 7.0], [-3.576, 4.129, 7.0], [-4.47, 1.548, 7.0], [-5.364, -1.032, 7.0], [-6.258, -3.613, 7.0], [-6.258, 3.613, 7.0], [-7.152, 1.032, 7.0]]}, "structure_after_dft": {"cell_A": [[-1.788, 9.291, 0.0], [-7.152, -6.194, 0.0], [0.0, 0.0, 29.984]], "symbols": ["Ga", "Ga", "S", "S", "Ga", "Ga", "S", "S", "Ga", "Ga", "S", "S", "Ga", "Ga", "S", "S", "Ga", "Ga", "S", "S", "Ga", "Ga", "S", "S", "Ga", "Ga", "S", "S", "Re", "Re", "Re", "Re", "Re", "Re", "Re", "Re", "Re", "Re", "Re", "Re", "Re", "Re", "Re", "Re", "Re", "Re", "Re", "Re", "Re", "Re", "Re", "Re", "Re", "Re", "Re", "Re", "Re", "Re", "Re", "Re", "Re", "Re", "Re", "Re", "Re", "Re", "Re", "Re", "Re", "Re", "Re", "Re", "Re", "Re", "Re", "Re", "Re", "Re", "Re", "Re", "Re", "Re", "Re", "Re", "Re", "Re", "Re", "Re"], "positions_A": [[-10.964, 1.623, 21.909], [-10.994, 1.584, 19.488], [-10.921, 3.73, 22.853], [-11.075, 3.577, 18.176], [-12.731, 4.772, 21.806], [-12.892, 4.639, 19.343], [-12.743, 6.783, 23.014], [-12.738, 6.806, 18.338], [-9.168, 4.717, 21.663], [-9.189, 4.696, 19.153], [-9.139, 6.749, 22.823], [-9.251, 6.899, 18.212], [-10.977, 7.826, 21.922], [-11.018, 7.818, 19.506], [-10.941, 9.897, 22.96], [-11.056, 9.858, 18.33], [-5.571, 4.722, 21.93], [-5.562, 4.705, 19.515], [-5.615, 6.807, 22.96], [-5.584, 6.7, 18.331], [-7.355, 7.832, 21.778], [-7.378, 7.931, 19.308], [-7.374, 9.89, 22.858], [-7.444, 9.846, 17.766], [-9.18, 10.891, 21.786], [-9.094, 10.815, 19.318], [-9.216, 12.975, 22.836], [-9.026, 12.933, 18.217], [0.003, -0.014, 15.79], [-0.854, 4.591, 15.875], [-1.798, 2.068, 15.801], [-2.657, -0.459, 15.866], [-3.571, -3.043, 15.882], [-2.638, 6.69, 15.882], [-3.612, 4.109, 15.883], [-4.49, 1.573, 15.814], [-5.335, -1.024, 15.808], [-6.244, -3.604, 15.795], [-6.32, 3.613, 15.877], [-7.165, 1.001, 15.815], [-1.192, -1.032, 13.721], [-2.086, 3.613, 13.721], [-2.98, 1.032, 13.721], [-3.874, -1.548, 13.721], [-4.768, -4.129, 13.721], [-3.874, 5.678, 13.721], [-4.768, 3.097, 13.721], [-5.662, 0.516, 13.721], [-6.556, -2.065, 13.721], [-0.298, 1.548, 13.721], [-7.45, 2.581, 13.721], [-1.192, 6.194, 13.721], [0.0, 0.0, 11.455], [-0.894, 4.645, 11.455], [-1.788, 2.065, 11.455], [-2.682, -0.516, 11.455], [-3.576, -3.097, 11.455], [-2.682, 6.71, 11.455], [-3.576, 4.129, 11.455], [-4.47, 1.548, 11.455], [-5.364, -1.032, 11.455], [-6.258, -3.613, 11.455], [-6.258, 3.613, 11.455], [-7.152, 1.032, 11.455], [-1.192, -1.032, 9.197], [-2.086, 3.613, 9.197], [-2.98, 1.032, 9.197], [-3.874, -1.548, 9.197], [-4.768, -4.129, 9.197], [-3.874, 5.678, 9.197], [-4.768, 3.097, 9.197], [-5.662, 0.516, 9.197], [-6.556, -2.065, 9.197], [-0.298, 1.548, 9.197], [-7.45, 2.581, 9.197], [-1.192, 6.194, 9.197], [0.0, 0.0, 7.072], [-0.894, 4.645, 7.072], [-1.788, 2.065, 7.072], [-2.682, -0.516, 7.072], [-3.576, -3.097, 7.072], [-2.682, 6.71, 7.072], [-3.576, 4.129, 7.072], [-4.47, 1.548, 7.072], [-5.364, -1.032, 7.072], [-6.258, -3.613, 7.072], [-6.258, 3.613, 7.072], [-7.152, 1.032, 7.072]]}}], "notes_on_the_results": {"notes": ["in the second cell, the atoms of the sheet's lowest plane lie from 1.93 to 2.50 Å over the contact's top plane, and the barriers are means over places that differ by up to 0.23 eV", "the sheet is chemically bound, by over 1 J/m², so mixed states may lie in its gap, and the barriers only say where the free sheet's edges would lie"]}, "run_times": ["starting structure from the learned potential PET-MAD, 2 runs (76 to 88 atoms): 58 to 61 s each on 16 vCPUs (AMD EPYC).", "r²SCAN+rVV10 relaxation in our DFT code, 2 runs (76 to 88 atoms): 535 to 1,257 s each on 16 vCPUs (AMD EPYC).", "r²SCAN+rVV10 single point in our DFT code, 2 runs (76 to 88 atoms): 159 to 181 s each on 60 vCPUs (AMD EPYC).", "r²SCAN+rVV10 single points on the whole and its two parts in our DFT code, 2 runs (76 to 88 atoms): 107 to 302 s each on 16 vCPUs (AMD EPYC, Intel Xeon)."]}